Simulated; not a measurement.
{"material": "amorphous Zr₀.₆Sn₀.₄O₂ on 3C-SiC", "family": "amorphous insulators on silicon, germanium and other cubic channels", "design": {"channel": "3C-SiC", "host": "Zr", "guest": "Sn", "share": 0.4, "nitrogen": 0}, "what": "one periodic stack of amorphous Zr₀.₆Sn₀.₄O₂ and 3C-SiC(001), with two interfaces", "formula": "Sn11Zr16C60O74Si70", "method": "A stack is periodic, with two abrupt interfaces on 3C-SiC(001), and has no native oxide, interlayer, hydrogen or fixed charge. Both of the channel's faces end in Si. The insulator has just enough extra anions to take the electrons of the faces' cut bonds. The insulator was melted and quenched between the faces by the learned potential PET-MAD, with every mass set to 25 u, under restraints that keep the channel whole, its back bonds free of anions, the anions apart and the film unpolarised. Then r²SCAN relaxed it for up to about eight steps at one k-point, with the channel's inner planes held, and lined up the two sides by the potentials at their atoms. The insulator's edges are medians over 6 cells of the glass alone, which PET-MAD quenched and r²SCAN relaxed. They are from PBE0 with 1/ε∞ of exact exchange, in one snapshot of PET-MAD's zero-point and 300 K vibrations. The channel's edges are HSE06's at r²SCAN's lattice, with the valence edge raised as spin–orbit coupling raises r²SCAN's. The code is our DFT code, but for the channel's lattice and spin–orbit shift and the glass's ε∞, which are VASP's.", "check_against_measurements": {"summary": "This method failed its check, against internal photoemission from one group on 12 channels and photoemission from seven groups on silicon. Between channels, a change in the insulator's conduction edge over the channel's valence edge was 0.68 eV off (root mean square), where 0.5 was allowed and predicting no change gives 0.70. A change of insulator was 0.69 eV off for electrons, against 0.64, and 0.87 for holes, against 0.92. Without silica, both were about twice as far off as predicting no change. Against internal photoemission, the conduction edges of insulators other than silica lay 0.5 eV too low on silicon, on average, and 0.5 eV too high on germanium. Barriers for holes were 0.7 eV too high on average, and Al₂O₃'s and HfO₂'s on silicon 0.9 to 2.3 eV too high. Nine of the alloy channels weren't compared, SiGe among them. The channel's gap, which the barrier for electrons subtracts, is unchecked, as are the density, the permittivity and the bonds.", "properties": {}}, "caveats": ["The potential feels no long-range field, and it sets where the ions near the interface end up, and so the interface's dipole. Melting eight pairs again in r²SCAN moved their mean barriers by up to 0.7 eV, and the standard errors leave that out.", "A stack has a gap if r²SCAN gives it over 0.3 eV at its one k-point. The others are averaged in, and the mean is unsound if they are the majority.", "By our own rule, a cell is partly crystallised if its cations' strongest Bragg peak is over half a perfect crystal's. Glassy ones have 0.15 to 0.4 of it, and some lie between.", "The hybrid's gaps of these glasses can miss those of real films by about 2 eV either way. Silica's is 9.9 eV against a measured 8.9 (Afanas'ev and Stesmans, 2000)."], "this_stack": {"electron_barrier_ev": 1.403, "hole_barrier_ev": 1.008, "r2scan_gap_at_one_k_point_ev": 0.056}, "mean_of_all_stacks": {"electron_barrier_ev": 0.637, "hole_barrier_ev": 1.774, "percent_with_a_gap": 80.0}, "partly_crystallised": false, "strongest_bragg_peak_of_the_cations": 0.457, "mean_atom_of_the_channel_faces": {"bonds_to_insulator_anions": 2.1, "bonds_to_insulator_cations": 0.0, "bonds_along_the_face": 0.0, "share_with_under_four_bonds": 0.0}, "largest_force_left_ev_angstrom": 0.121, "quench_ps": 13.8, "structure_from_learned_potential": {"lattice_angstrom": [[8.708, 4.354, 0.0], [-4.354, 8.708, 0.0], [0.0, 0.0, 29.856]], "sites_fractional": [["Si", 0.9739, 0.9938, 0.4398], ["Si", 0.3282, 0.1152, 0.4455], ["Si", 0.1968, 0.3984, 0.4371], ["Si", 0.4894, 0.4978, 0.4362], ["Si", 0.4221, 0.7968, 0.4416], ["Si", 0.6961, 0.9005, 0.4323], ["Si", 0.6195, 0.2065, 0.4339], ["Si", 0.9043, 0.301, 0.4354], ["Si", 0.7733, 0.5914, 0.4339], ["Si", 0.0584, 0.6873, 0.4443], ["C", 0.2523, 0.2463, 0.4035], ["C", 0.3479, 0.9505, 0.408], ["C", 0.4472, 0.6506, 0.4005], ["C", 0.5507, 0.3517, 0.3998], ["C", 0.653, 0.0531, 0.398], ["C", 0.7432, 0.7468, 0.3986], ["C", 0.8454, 0.4476, 0.3995], ["C", 0.9504, 0.147, 0.4012], ["C", 0.0404, 0.8446, 0.4053], ["C", 0.142, 0.5531, 0.4044], ["Si", 0.1025, 0.1964, 0.3658], ["Si", 0.1974, 0.8989, 0.3687], ["Si", 0.2948, 0.6028, 0.366], ["Si", 0.3997, 0.299, 0.3648], ["Si", 0.4972, 0.0006, 0.3654], ["Si", 0.5946, 0.6983, 0.3632], ["Si", 0.6981, 0.3995, 0.3632], ["Si", 0.8024, 0.1007, 0.3631], ["Si", 0.8972, 0.7976, 0.3645], ["Si", 0.9975, 0.5004, 0.3648], ["C", 0.15, 0.05, 0.3281], ["C", 0.45, 0.15, 0.3281], ["C", 0.35, 0.45, 0.3281], ["C", 0.65, 0.55, 0.3281], ["C", 0.55, 0.85, 0.3281], ["C", 0.85, 0.95, 0.3281], ["C", 0.75, 0.25, 0.3281], ["C", 0.05, 0.35, 0.3281], ["C", 0.95, 0.65, 0.3281], ["C", 0.25, 0.75, 0.3281], ["Si", 0.0, 0.0, 0.2917], ["Si", 0.3, 0.1, 0.2917], ["Si", 0.2, 0.4, 0.2917], ["Si", 0.5, 0.5, 0.2917], ["Si", 0.4, 0.8, 0.2917], ["Si", 0.7, 0.9, 0.2917], ["Si", 0.6, 0.2, 0.2917], ["Si", 0.9, 0.3, 0.2917], ["Si", 0.8, 0.6, 0.2917], ["Si", 0.1, 0.7, 0.2917], ["C", 0.25, 0.25, 0.2552], ["C", 0.35, 0.95, 0.2552], ["C", 0.45, 0.65, 0.2552], ["C", 0.55, 0.35, 0.2552], ["C", 0.65, 0.05, 0.2552], ["C", 0.75, 0.75, 0.2552], ["C", 0.85, 0.45, 0.2552], ["C", 0.95, 0.15, 0.2552], ["C", 0.05, 0.85, 0.2552], ["C", 0.15, 0.55, 0.2552], ["Si", 0.1, 0.2, 0.2188], ["Si", 0.2, 0.9, 0.2188], ["Si", 0.3, 0.6, 0.2188], ["Si", 0.4, 0.3, 0.2188], ["Si", 0.5, 1.0, 0.2188], ["Si", 0.6, 0.7, 0.2188], ["Si", 0.7, 0.4, 0.2188], ["Si", 0.8, 0.1, 0.2188], ["Si", 0.9, 0.8, 0.2188], ["Si", 1.0, 0.5, 0.2188], ["C", 0.15, 0.05, 0.1823], ["C", 0.45, 0.15, 0.1823], ["C", 0.35, 0.45, 0.1823], ["C", 0.65, 0.55, 0.1823], ["C", 0.55, 0.85, 0.1823], ["C", 0.85, 0.95, 0.1823], ["C", 0.75, 0.25, 0.1823], ["C", 0.05, 0.35, 0.1823], ["C", 0.95, 0.65, 0.1823], ["C", 0.25, 0.75, 0.1823], ["Si", 0.0, 0.0, 0.1458], ["Si", 0.3, 0.1, 0.1458], ["Si", 0.2, 0.4, 0.1458], ["Si", 0.5, 0.5, 0.1458], ["Si", 0.4, 0.8, 0.1458], ["Si", 0.7, 0.9, 0.1458], ["Si", 0.6, 0.2, 0.1458], ["Si", 0.9, 0.3, 0.1458], ["Si", 0.8, 0.6, 0.1458], ["Si", 0.1, 0.7, 0.1458], ["C", 0.25, 0.25, 0.1094], ["C", 0.35, 0.95, 0.1094], ["C", 0.45, 0.65, 0.1094], ["C", 0.55, 0.35, 0.1094], ["C", 0.65, 0.05, 0.1094], ["C", 0.75, 0.75, 0.1094], ["C", 0.85, 0.45, 0.1094], ["C", 0.95, 0.15, 0.1094], ["C", 0.05, 0.85, 0.1094], ["C", 0.15, 0.55, 0.1094], ["Si", 0.1049, 0.2013, 0.0723], ["Si", 0.2002, 0.9015, 0.0739], ["Si", 0.3003, 0.5971, 0.0719], ["Si", 0.3953, 0.3025, 0.07], ["Si", 0.4983, 0.0002, 0.0728], ["Si", 0.6048, 0.6982, 0.0717], ["Si", 0.7007, 0.4026, 0.073], ["Si", 0.7988, 0.1002, 0.0734], ["Si", 0.8948, 0.7986, 0.0718], ["Si", 0.9985, 0.5023, 0.0725], ["C", 0.1531, 0.0498, 0.0363], ["C", 0.4428, 0.1477, 0.0352], ["C", 0.3497, 0.452, 0.0315], ["C", 0.6572, 0.5491, 0.0363], ["C", 0.552, 0.8504, 0.0371], ["C", 0.8451, 0.9519, 0.0357], ["C", 0.7499, 0.2507, 0.0379], ["C", 0.0546, 0.3517, 0.0364], ["C", 0.9444, 0.65, 0.0361], ["C", 0.2475, 0.7518, 0.0392], ["Si", 0.9998, 0.0016, 0.0025], ["Si", 0.3042, 0.0723, 0.9952], ["Si", 0.1891, 0.4287, 0.996], ["Si", 0.5268, 0.5103, 0.9916], ["Si", 0.4011, 0.7887, 0.0037], ["Si", 0.6872, 0.9257, 0.9981], ["Si", 0.5936, 0.2105, 0.0025], ["Si", 0.9064, 0.2854, 0.0032], ["Si", 0.8042, 0.572, 0.9891], ["Si", 0.0909, 0.7191, 0.0041], ["Zr", 0.1578, 0.2102, 0.8927], ["O", 0.5773, 0.7427, 0.8587], ["O", 0.8997, 0.851, 0.6896], ["O", 0.0152, 0.5296, 0.7919], ["O", 0.0125, 0.0939, 0.8639], ["Zr", 0.6954, 0.7745, 0.6619], ["Zr", 0.7221, 0.7054, 0.9031], ["O", 0.7772, 0.7493, 0.7848], ["O", 0.1275, 0.618, 0.8635], ["O", 0.3313, 0.566, 0.5774], ["O", 0.4147, 0.3262, 0.7832], ["O", 0.3252, 0.1466, 0.7056], ["O", 0.3678, 0.718, 0.4846], ["Zr", 0.4322, 0.1602, 0.5475], ["O", 0.9196, 0.4532, 0.6953], ["O", 0.6653, 0.3145, 0.6212], ["O", 0.2202, 0.4513, 0.7351], ["O", 0.7604, 0.2535, 0.4617], ["Sn", 0.9575, 0.7089, 0.8192], ["O", 0.1069, 0.7147, 0.4947], ["Zr", 0.1749, 0.5003, 0.6257], ["O", 0.8966, 0.1499, 0.561], ["O", 0.8075, 0.1875, 0.6829], ["O", 0.0555, 0.0288, 0.4835], ["O", 0.8697, 0.4168, 0.9725], ["Sn", 0.8369, 0.3289, 0.5854], ["O", 0.6413, 0.6153, 0.7105], ["O", 0.9905, 0.3497, 0.8779], ["O", 0.564, 0.8622, 0.4614], ["O", 0.5752, 0.668, 0.6215], ["Zr", 0.0264, 0.5231, 0.9113], ["O", 0.661, 0.5592, 0.9537], ["O", 0.9661, 0.8934, 0.5684], ["O", 0.2761, 0.1248, 0.497], ["O", 0.3811, 0.4226, 0.6493], ["O", 0.2712, 0.9154, 0.555], ["O", 0.6519, 0.3078, 0.8551], ["O", 0.6429, 0.0744, 0.9757], ["Zr", 0.6938, 0.9228, 0.8216], ["Sn", 0.5871, 0.6546, 0.7763], ["O", 0.1203, 0.2815, 0.7928], ["Zr", 0.2191, 0.4693, 0.809], ["O", 0.4464, 0.1193, 0.6202], ["Sn", 0.8527, 0.0262, 0.7213], ["Zr", 0.4592, 0.2338, 0.8392], ["O", 0.3585, 0.9236, 0.9755], ["O", 0.1487, 0.6574, 0.6647], ["O", 0.8409, 0.8357, 0.8648], ["O", 0.704, 0.8342, 0.9551], ["O", 0.2242, 0.1949, 0.5789], ["Zr", 0.8869, 0.6529, 0.5562], ["Sn", 0.0457, 0.3238, 0.7287], ["O", 0.1459, 0.5879, 0.9748], ["Zr", 0.7413, 0.4094, 0.7212], ["O", 0.1536, 0.37, 0.9461], ["Sn", 0.7706, 0.9695, 0.5575], ["Sn", 0.2469, 0.1453, 0.645], ["Zr", 0.8234, 0.3771, 0.8302], ["O", 0.438, 0.652, 0.9748], ["Sn", 0.6207, 0.1272, 0.6577], ["O", 0.6105, 0.0728, 0.5378], ["O", 0.8393, 0.0267, 0.7877], ["O", 0.5225, 0.8488, 0.7823], ["O", 0.954, 0.1444, 0.9755], ["O", 0.8515, 0.6999, 0.6217], ["O", 0.5745, 0.2873, 0.7046], ["O", 0.634, 0.5451, 0.4617], ["O", 0.0012, 0.4433, 0.5874], ["O", 0.0531, 0.8621, 0.9765], ["Zr", 0.088, 0.0614, 0.8046], ["O", 0.2686, 0.1038, 0.8426], ["O", 0.7466, 0.7789, 0.5347], ["O", 0.543, 0.3443, 0.9744], ["O", 0.5487, 0.0491, 0.843], ["O", 0.4859, 0.1626, 0.4627], ["O", 0.8259, 0.9472, 0.4623], ["O", 0.4821, 0.349, 0.5482], ["O", 0.2951, 0.358, 0.8651], ["Zr", 0.1105, 0.0435, 0.5487], ["O", 0.2622, 0.1423, 0.9491], ["O", 0.8443, 0.5659, 0.865], ["O", 0.0876, 0.8547, 0.7999], ["O", 0.0478, 0.3507, 0.4624], ["O", 0.7038, 0.9612, 0.6207], ["O", 0.8543, 0.3001, 0.767], ["O", 0.0415, 0.1087, 0.7324], ["O", 0.8952, 0.6509, 0.9477], ["O", 0.345, 0.4444, 0.4615], ["Sn", 0.2576, 0.7202, 0.5406], ["O", 0.1302, 0.3108, 0.662], ["O", 0.0956, 0.6755, 0.5821], ["Zr", 0.5227, 0.4814, 0.5991], ["Zr", 0.0346, 0.8065, 0.6385], ["O", 0.6853, 0.4791, 0.7854], ["O", 0.3868, 0.6099, 0.7995], ["O", 0.7435, 0.4952, 0.5596], ["Sn", 0.3718, 0.8126, 0.835], ["Sn", 0.3802, 0.3389, 0.7158], ["O", 0.1262, 0.9893, 0.6329], ["O", 0.9048, 0.6303, 0.4648], ["O", 0.6505, 0.962, 0.702]]}, "structure_after_r2scan": {"lattice_angstrom": [[8.708, 4.354, 0.0], [-4.354, 8.708, 0.0], [0.0, 0.0, 29.856]], "sites_fractional": [["Si", 0.9805, 0.9939, 0.4393], ["Si", 0.3299, 0.1176, 0.4444], ["Si", 0.1993, 0.3987, 0.4367], ["Si", 0.4922, 0.4989, 0.4353], ["Si", 0.4252, 0.8001, 0.4386], ["Si", 0.6996, 0.9016, 0.4325], ["Si", 0.6227, 0.2069, 0.4334], ["Si", 0.9064, 0.3015, 0.4349], ["Si", 0.7761, 0.5927, 0.4336], ["Si", 0.0637, 0.6857, 0.4448], ["C", 0.2542, 0.2472, 0.4031], ["C", 0.3507, 0.9533, 0.4071], ["C", 0.4501, 0.651, 0.3994], ["C", 0.5524, 0.3516, 0.3996], ["C", 0.655, 0.0532, 0.3981], ["C", 0.7454, 0.748, 0.3987], ["C", 0.847, 0.4483, 0.3994], ["C", 0.9529, 0.1471, 0.4012], ["C", 0.0443, 0.8434, 0.4056], ["C", 0.1442, 0.5533, 0.4043], ["Si", 0.1037, 0.1971, 0.3656], ["Si", 0.199, 0.8992, 0.3685], ["Si", 0.2963, 0.6028, 0.3658], ["Si", 0.4011, 0.2994, 0.3647], ["Si", 0.4993, 0.0018, 0.3652], ["Si", 0.5973, 0.6991, 0.3629], ["Si", 0.6996, 0.3999, 0.3632], ["Si", 0.804, 0.1007, 0.3633], ["Si", 0.8994, 0.7977, 0.3648], ["Si", 0.9987, 0.501, 0.3649], ["C", 0.15, 0.05, 0.3281], ["C", 0.45, 0.15, 0.3281], ["C", 0.35, 0.45, 0.3281], ["C", 0.65, 0.55, 0.3281], ["C", 0.55, 0.85, 0.3281], ["C", 0.85, 0.95, 0.3281], ["C", 0.75, 0.25, 0.3281], ["C", 0.05, 0.35, 0.3281], ["C", 0.95, 0.65, 0.3281], ["C", 0.25, 0.75, 0.3281], ["Si", 0.0, 0.0, 0.2917], ["Si", 0.3, 0.1, 0.2917], ["Si", 0.2, 0.4, 0.2917], ["Si", 0.5, 0.5, 0.2917], ["Si", 0.4, 0.8, 0.2917], ["Si", 0.7, 0.9, 0.2917], ["Si", 0.6, 0.2, 0.2917], ["Si", 0.9, 0.3, 0.2917], ["Si", 0.8, 0.6, 0.2917], ["Si", 0.1, 0.7, 0.2917], ["C", 0.25, 0.25, 0.2552], ["C", 0.35, 0.95, 0.2552], ["C", 0.45, 0.65, 0.2552], ["C", 0.55, 0.35, 0.2552], ["C", 0.65, 0.05, 0.2552], ["C", 0.75, 0.75, 0.2552], ["C", 0.85, 0.45, 0.2552], ["C", 0.95, 0.15, 0.2552], ["C", 0.05, 0.85, 0.2552], ["C", 0.15, 0.55, 0.2552], ["Si", 0.1, 0.2, 0.2188], ["Si", 0.2, 0.9, 0.2188], ["Si", 0.3, 0.6, 0.2188], ["Si", 0.4, 0.3, 0.2188], ["Si", 0.5, 1.0, 0.2188], ["Si", 0.6, 0.7, 0.2188], ["Si", 0.7, 0.4, 0.2188], ["Si", 0.8, 0.1, 0.2188], ["Si", 0.9, 0.8, 0.2188], ["Si", 1.0, 0.5, 0.2188], ["C", 0.15, 0.05, 0.1823], ["C", 0.45, 0.15, 0.1823], ["C", 0.35, 0.45, 0.1823], ["C", 0.65, 0.55, 0.1823], ["C", 0.55, 0.85, 0.1823], ["C", 0.85, 0.95, 0.1823], ["C", 0.75, 0.25, 0.1823], ["C", 0.05, 0.35, 0.1823], ["C", 0.95, 0.65, 0.1823], ["C", 0.25, 0.75, 0.1823], ["Si", 0.0, 0.0, 0.1458], ["Si", 0.3, 0.1, 0.1458], ["Si", 0.2, 0.4, 0.1458], ["Si", 0.5, 0.5, 0.1458], ["Si", 0.4, 0.8, 0.1458], ["Si", 0.7, 0.9, 0.1458], ["Si", 0.6, 0.2, 0.1458], ["Si", 0.9, 0.3, 0.1458], ["Si", 0.8, 0.6, 0.1458], ["Si", 0.1, 0.7, 0.1458], ["C", 0.25, 0.25, 0.1094], ["C", 0.35, 0.95, 0.1094], ["C", 0.45, 0.65, 0.1094], ["C", 0.55, 0.35, 0.1094], ["C", 0.65, 0.05, 0.1094], ["C", 0.75, 0.75, 0.1094], ["C", 0.85, 0.45, 0.1094], ["C", 0.95, 0.15, 0.1094], ["C", 0.05, 0.85, 0.1094], ["C", 0.15, 0.55, 0.1094], ["Si", 0.1055, 0.2005, 0.0721], ["Si", 0.2011, 0.902, 0.0737], ["Si", 0.2991, 0.6001, 0.0731], ["Si", 0.3977, 0.2979, 0.0712], ["Si", 0.4994, 0.9997, 0.0724], ["Si", 0.6048, 0.6991, 0.0717], ["Si", 0.7014, 0.4017, 0.0726], ["Si", 0.7992, 0.1006, 0.0734], ["Si", 0.8951, 0.8, 0.0718], ["Si", 0.999, 0.5013, 0.0724], ["C", 0.1555, 0.0502, 0.0357], ["C", 0.445, 0.1484, 0.0344], ["C", 0.3306, 0.4446, 0.0372], ["C", 0.6584, 0.5495, 0.0361], ["C", 0.5546, 0.8498, 0.036], ["C", 0.8468, 0.9532, 0.0358], ["C", 0.7512, 0.2516, 0.0371], ["C", 0.0558, 0.3516, 0.0359], ["C", 0.9457, 0.65, 0.0349], ["C", 0.2499, 0.7513, 0.0389], ["Si", 0.0014, 0.0024, 0.0026], ["Si", 0.3073, 0.0703, 0.9946], ["Si", 0.1899, 0.4275, 0.9951], ["Si", 0.5612, 0.5211, 0.9847], ["Si", 0.4043, 0.7859, 0.0036], ["Si", 0.6918, 0.9271, 0.9981], ["Si", 0.5954, 0.212, 0.002], ["Si", 0.9077, 0.2851, 0.0024], ["Si", 0.8265, 0.5762, 0.9858], ["Si", 0.0952, 0.7204, 0.0035], ["Zr", 0.1905, 0.2146, 0.8892], ["O", 0.6056, 0.7704, 0.8602], ["O", 0.9337, 0.8576, 0.6875], ["O", 0.0512, 0.5339, 0.7898], ["O", 0.0476, 0.1014, 0.8593], ["Zr", 0.73, 0.7832, 0.6567], ["Zr", 0.7598, 0.7263, 0.8999], ["O", 0.8125, 0.7522, 0.7831], ["O", 0.1637, 0.626, 0.8619], ["O", 0.3619, 0.5743, 0.5745], ["O", 0.4514, 0.3409, 0.7804], ["O", 0.3653, 0.1528, 0.7034], ["O", 0.3562, 0.7223, 0.4792], ["Zr", 0.4572, 0.1658, 0.5434], ["O", 0.9623, 0.4597, 0.6916], ["O", 0.6992, 0.3283, 0.6202], ["O", 0.2598, 0.4598, 0.7333], ["O", 0.7628, 0.2547, 0.4611], ["Sn", 0.9959, 0.715, 0.8159], ["O", 0.1069, 0.6975, 0.4978], ["Zr", 0.2106, 0.5069, 0.6242], ["O", 0.9244, 0.1582, 0.5586], ["O", 0.8465, 0.1975, 0.6777], ["O", 0.0697, 0.0201, 0.4823], ["O", 0.8776, 0.4169, 0.9707], ["Sn", 0.8716, 0.3382, 0.5843], ["O", 0.6803, 0.619, 0.7052], ["O", 0.0257, 0.3588, 0.8733], ["O", 0.5664, 0.8599, 0.461], ["O", 0.6064, 0.6788, 0.6172], ["Zr", 0.0572, 0.5301, 0.9077], ["O", 0.6837, 0.5695, 0.9495], ["O", 0.9942, 0.8992, 0.5663], ["O", 0.2809, 0.1376, 0.4963], ["O", 0.4213, 0.4346, 0.6471], ["O", 0.2951, 0.9206, 0.551], ["O", 0.69, 0.3165, 0.8508], ["O", 0.6429, 0.0748, 0.9748], ["Zr", 0.7333, 0.9316, 0.8157], ["Sn", 0.6254, 0.657, 0.7696], ["O", 0.1614, 0.2868, 0.7899], ["Zr", 0.2574, 0.4748, 0.8061], ["O", 0.4812, 0.1252, 0.6173], ["Sn", 0.8915, 0.0366, 0.7165], ["Zr", 0.4979, 0.2435, 0.8353], ["O", 0.3599, 0.9194, 0.975], ["O", 0.1858, 0.6637, 0.6634], ["O", 0.8771, 0.85, 0.8619], ["O", 0.7245, 0.8361, 0.9555], ["O", 0.2567, 0.1987, 0.5776], ["Zr", 0.9199, 0.6633, 0.5509], ["Sn", 0.0867, 0.3305, 0.7257], ["O", 0.1533, 0.5882, 0.9747], ["Zr", 0.7825, 0.4137, 0.7152], ["O", 0.1728, 0.3722, 0.9442], ["Sn", 0.7992, 0.9782, 0.5541], ["Sn", 0.2837, 0.1468, 0.6431], ["Zr", 0.8612, 0.3864, 0.8252], ["O", 0.4438, 0.642, 0.9763], ["Sn", 0.6542, 0.1359, 0.6551], ["O", 0.6359, 0.0762, 0.5346], ["O", 0.883, 0.0313, 0.7836], ["O", 0.5621, 0.8503, 0.7774], ["O", 0.9553, 0.1443, 0.9754], ["O", 0.8851, 0.7063, 0.6193], ["O", 0.6124, 0.2902, 0.7032], ["O", 0.636, 0.5469, 0.461], ["O", 0.0393, 0.4442, 0.5865], ["O", 0.0551, 0.863, 0.9765], ["Zr", 0.1253, 0.0672, 0.8003], ["O", 0.3059, 0.1088, 0.8397], ["O", 0.7731, 0.7857, 0.534], ["O", 0.5461, 0.3531, 0.9746], ["O", 0.584, 0.0583, 0.8335], ["O", 0.4899, 0.1614, 0.4627], ["O", 0.8309, 0.9506, 0.4619], ["O", 0.5119, 0.3527, 0.5457], ["O", 0.3312, 0.3633, 0.8623], ["Zr", 0.1357, 0.0524, 0.5466], ["O", 0.2728, 0.1402, 0.9477], ["O", 0.8783, 0.5779, 0.8617], ["O", 0.1277, 0.8587, 0.7969], ["O", 0.0503, 0.3506, 0.4619], ["O", 0.7362, 0.9709, 0.6178], ["O", 0.8944, 0.3054, 0.7627], ["O", 0.0812, 0.1152, 0.7287], ["O", 0.9191, 0.6516, 0.9448], ["O", 0.3479, 0.4456, 0.4609], ["Sn", 0.2754, 0.725, 0.5387], ["O", 0.1747, 0.3166, 0.6609], ["O", 0.1246, 0.6805, 0.5823], ["Zr", 0.5562, 0.4913, 0.5949], ["Zr", 0.0686, 0.8108, 0.6372], ["O", 0.7249, 0.4842, 0.7799], ["O", 0.4275, 0.6201, 0.7982], ["O", 0.7796, 0.5017, 0.5566], ["Sn", 0.4151, 0.8224, 0.829], ["Sn", 0.4184, 0.3465, 0.7121], ["O", 0.1583, 0.9948, 0.6312], ["O", 0.9079, 0.6322, 0.4643], ["O", 0.6886, 0.9745, 0.6999]]}, "definitions": "The barrier for holes is the channel's valence edge less the insulator's, and that for electrons is the insulator's conduction edge less the channel's. By our own rule, the glass's valence edge passes over one filled level for every 20 anions, which in oxides usually puts it 0.2 to 0.7 eV under the highest, and with nitrogen can put it further. Its conduction edge passes over up to as many empty levels that are spread over fewer than ten atoms.", "run_times": ["r²SCAN and HSE06 on the channel's crystal in our DFT code (8 atoms): 9 s on 16 vCPUs (AMD EPYC).", "melt, quench and vibrations of the glass with PET-MAD, 6 runs (105 atoms): 2,635 to 2,782 s each on 4 vCPUs (AMD EPYC).", "r²SCAN relaxation of the glass in our DFT code, 6 runs (105 atoms): 156 to 496 s each on 16 vCPUs (AMD EPYC, Intel Xeon).", "levels of the glass in our DFT code, once with HSE06 and twice with dielectric-dependent PBE0, 6 runs (105 atoms): 268 to 823 s each on 16 vCPUs (AMD EPYC, Intel Xeon).", "melt and quench of the insulator on the channel with PET-MAD, 10 runs (231 atoms): 689 to 1,535 s each on 16 vCPUs (AMD EPYC, Intel Xeon).", "r²SCAN relaxation of the stack in our DFT code, 10 runs (231 atoms): 81 to 292 s each on 16 vCPUs (AMD EPYC, Intel Xeon)."]}